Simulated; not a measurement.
{"what": "The least recoil energy that knocks O off a surface, as in sputtering and in the ion step of plasma atomic layer etching", "surface": "bare W(110), then modified (added O: 18 in the cell, or 21.2 per nm²)", "kick": "It's given to the O atom, along the outward normal.", "series": "Other records change the material, its ending, the modifier, its coverage, the kicked atoms or the angle.", "method": "Born–Oppenheimer molecular dynamics in plane-wave PAW DFT, with r²SCAN in VASP, a cutoff of 400 eV and no dipole correction. It has a shifted 2×2 mesh, Gaussian smearing of 0.2 eV, whose free energy it follows, and the PAW files O and W.", "search": "The kicked atoms are given one common velocity, and the rest start still, at 0 K. Velocity Verlet moves them on VASP's forces, with no thermostat and a time step that keeps each move under about 0.1 Å. As bonds stretch, the electrons are solved again from spin-polarised starts, and a lower state is taken. A trial near the threshold then goes back to about where that state became the lower. The energy that it still gains is added to the outward motion of the kicked atoms and their ligands. A trial ends once the leading atom has turned back, or has come clear, with whatever it carries, by 2.5 Å more than the covalent radii's sum and at least 4 Å, or by 0.8 Å less once it's over the whole slab and pulled by under 0.2 eV/Å. One that does neither in 1.6 ps or 700 steps, or that nears the slab's next image, counts as not leaving. One that is clear counts as leaving if it has energy to spare. That is its kinetic energy along the normal, less the binding that remains and the numerical drift of the total energy, of which a hot molecule, or one with atoms that weren't kicked, is charged only its rise's share. The binding comes from the slab and the fragment calculated apart, each neutral and as it stands. Kicks are tried until one that takes it off and one that doesn't lie within 6%. That assumes that a stronger kick never does less, which can fail where the atom runs into others or can take them with it. Where that seemed likely, a weaker kick was tried too.", "limits": "This is one site and one direction, and counts only the first flight. What leaves is taken to be neutral, and the electrons stay in their lowest state that was found. Their total spin is free to change, which a real flight may be too quick for, and would then cost more. There are no vibrations, which would spread the threshold, and no spin–orbit coupling, which would lower it for a heavy open-shell atom. It isn't the ion energy at which sputtering begins, since an ion passes on only part of its energy, and that has to be turned outwards.", "check_against_measurements": "Three thresholds in r²SCAN were checked against electron-beam damage. A threshold's largest part is the energy to free an atom, which was checked by 24 elements' cohesive energies, without zero-point or spin–orbit terms. In r²SCAN those are a mean of 0.36 eV (6%) off, and the differences between elements 0.51 eV (25%), of which 94% have the right sign. The three thresholds meet the marks that were set beforehand, but those differences miss theirs, of 20%, so a comparison between elemental solids is rough. Its bonds to other elements weren't checked.", "slab": "W₆₀O₁₈, over 85 Å². The slab was cut from the bulk crystal, with 5 atomic layers. The lowest 2 are held at the bulk's places. The modified layer is the lowest, in r²SCAN+rVV10 in our DFT code, of those that learned potentials proposed after 19,048 trial structures. A plasma leaves a layer that is less ordered, and often thicker. Its lattice is r²SCAN+rVV10's, from our DFT code. Its free atoms were relaxed in r²SCAN in VASP, to a largest force of 0.03 eV/Å.", "threshold_in_r²SCAN": {"eV": 10.7, "between_eV": [10.47, 10.86], "found": "as the middle of those two kicks, to within 1.8%", "the_O_leaves_just_above_it_as": "O", "ratio_to_the_frozen_removal_energy": 1.27}, "the_kicked_atoms": {"about": "In r²SCAN, before the kick. Bonds are judged by distance, up to 1.25 times the covalent radii's sum, but none is counted between a compound's cations, and only one for an H on a non-metal. Bader's charges scatter by about 0.1 e between like atoms.", "kicked_mass_Da": 16.0, "depth_of_the_O_under_the_highest_atom_Å": 0.79, "bonds_to_the_rest_Å": {"O–W": [1.77, 2.1]}, "Bader_charges_e": {"the_kicked_O": -0.92, "mean_of_the_atoms_that_hold_it": {"W": 2.59}}}, "frozen_removal_energy": {"about": "The energy to take the kicked atoms far away with every atom frozen, theirs and the slab's, as single points on the r²SCAN structure. The slab and the free atoms are each neutral, and each the lowest that a few starting spins led to. The other methods start from r²SCAN's electronic states, and only rVV10 has long-range dispersion. Nothing relaxes, so it's more than a desorption energy.", "eV": {"r²SCAN": 8.4, "r²SCAN+rVV10": 8.49, "PBEsol": 8.89, "RPBE": 7.84}, "the_methods": "agree that it costs energy", "spread_eV": 1.05, "spread_%_of_r²SCAN's": 12.5, "moments_in_r²SCAN_μB": {"free O": 2, "the slab that is left": 0.0}}, "trials_in_r²SCAN": [{"kick_eV": 10.47, "outcome": "the O turned back", "after_fs": 73, "steps_calculated": 54, "highest_rise_Å": 2.63, "gained_by_changes_of_spin_state_eV": 0.15, "drift_of_the_total_energy_%_of_the_kick": 0.0}, {"kick_eV": 10.86, "outcome": "O leaves", "after_fs": 72, "steps_calculated": 55, "highest_rise_Å": 3.67, "kinetic_energy_along_the_normal_eV": 0.68, "binding_that_remains_eV": 0.08, "spare_eV": 0.56, "gained_by_changes_of_spin_state_eV": 0.06, "drift_of_the_total_energy_%_of_the_kick": 0.3}, {"kick_eV": 11.24, "outcome": "O leaves", "after_fs": 64, "steps_calculated": 47, "highest_rise_Å": 3.67, "kinetic_energy_along_the_normal_eV": 1.12, "binding_that_remains_eV": 0.1, "spare_eV": 1.01, "gained_by_changes_of_spin_state_eV": 0.26, "drift_of_the_total_energy_%_of_the_kick": 0.2}, {"kick_eV": 12.07, "outcome": "O leaves", "after_fs": 49, "steps_calculated": 50, "highest_rise_Å": 3.58, "kinetic_energy_along_the_normal_eV": 2.43, "binding_that_remains_eV": 0.08, "spare_eV": 2.31, "gained_by_changes_of_spin_state_eV": 0.11, "drift_of_the_total_energy_%_of_the_kick": 0.3}], "the_slowest_flight_that_left": {"about": "In r²SCAN, after the kick of 10.86 eV. The rise, the kinetic energy and the pull are along the normal, for the centre of mass of the kicked atoms with any ligands that hung on them, less any that have broken away. Their moment is that within the PAW spheres, which hold only part of it.", "columns": ["fs", "rise_Å", "kinetic_energy_eV", "the_cell's_potential_energy_eV", "pull_back_eV_per_Å", "moment_μB"], "rows": [[4.8, 0.54, 9.42, 1.42, 5.17, 0.0], [10.27, 1.07, 6.1, 4.47, 6.69, 0.0], [17.28, 1.58, 3.18, 6.88, 4.02, 0.84], [26.14, 2.06, 2.04, 7.64, 1.89, 1.25], [36.37, 2.52, 1.35, 8.23, 1.15, 1.36], [49.92, 3.02, 0.92, 8.69, 0.64, 1.43], [67.07, 3.54, 0.7, 8.98, 0.22, 1.5]], "hardest_pull_eV_per_Å": 6.76, "at_a_rise_of_Å": 0.98, "as_O_comes_clear": {"angle_from_the_normal_deg": 44, "kinetic_energy_of_its_sideways_motion_eV": 0.65, "kinetic_energy_of_the_slab_eV": 0.62, "largest_move_of_an_atom_of_the_slab_Å": 0.56}}, "least_energy_of_a_particle_that_could_give_the_kick": {"about": "By the kinematics of one elastic head-on collision, from the r²SCAN threshold. They hold only for one direct hit from behind the atom, as by an electron that has crossed a thin foil, and aren't thresholds for a plasma's ions.", "an_ion_eV": {"He": 16.7, "Ne": 10.8, "Ar": 13.1, "Kr": 19.8, "Xe": 27.5}, "an_electron_keV": 72.6}, "tests_of_the_method": {"The frozen removal energy in r²SCAN on a shifted 4×4 mesh": {"eV": 8.41, "difference_eV": 0.01, "difference_%": 0.1}, "The frozen removal energy in r²SCAN with harder or semicore PAW files at 600 eV": {"eV": 8.56, "difference_eV": 0.15, "difference_%": 1.8}}, "structure": {"about": "In Å, with atoms counted from 0.", "cell": [[10.485, 0.0, 0.0], [-3.813, 8.088, 0.0], [0.0, 0.0, 26.8]], "symbols": ["W", "W", "W", "W", "W", "W", "W", "W", "W", "W", "W", "W", "W", "W", "W", "W", "W", "W", "W", "W", "W", "W", "W", "W", "W", "W", "W", "W", "W", "W", "W", "W", "W", "W", "W", "W", "W", "W", "W", "W", "W", "W", "W", "W", "W", "W", "W", "W", "W", "W", "W", "W", "W", "W", "W", "W", "W", "W", "W", "W", "O", "O", "O", "O", "O", "O", "O", "O", "O", "O", "O", "O", "O", "O", "O", "O", "O", "O"], "positions": [[-0.477, 4.718, 2.0], [0.0, 7.414, 2.0], [1.43, 0.674, 2.0], [1.906, 3.37, 2.0], [2.383, 6.066, 2.0], [4.289, 2.022, 2.0], [4.766, 4.718, 2.0], [5.242, 7.414, 2.0], [6.672, 0.674, 2.0], [7.149, 3.37, 2.0], [-2.86, 6.066, 2.0], [-0.953, 2.022, 2.0], [0.953, 5.392, 4.235], [5.242, 0.0, 4.235], [2.86, 1.348, 4.235], [3.336, 4.044, 4.235], [3.813, 6.74, 4.235], [5.719, 2.696, 4.235], [6.196, 5.392, 4.235], [0.0, 0.0, 4.235], [8.102, 1.348, 4.235], [-1.906, 4.044, 4.235], [-1.43, 6.74, 4.235], [0.477, 2.696, 4.235], [2.392, 6.064, 6.479], [6.683, 0.674, 6.454], [4.277, 2.046, 6.465], [4.761, 4.705, 6.512], [5.235, 7.389, 6.492], [7.152, 3.364, 6.462], [-2.863, 6.052, 6.455], [1.423, 0.666, 6.46], [-0.943, 2.008, 6.47], [-0.463, 4.702, 6.475], [-0.006, 7.427, 6.42], [1.925, 3.363, 6.492], [3.843, 6.668, 8.777], [8.131, 1.314, 8.683], [5.752, 2.67, 8.721], [6.209, 5.353, 8.736], [0.029, -0.057, 8.691], [-1.876, 3.993, 8.704], [-1.402, 6.689, 8.664], [2.874, 1.259, 8.681], [0.525, 2.63, 8.766], [0.904, 5.446, 8.613], [5.234, 0.066, 8.613], [3.338, 3.968, 8.845], [5.411, 7.292, 10.962], [-0.937, 1.797, 10.902], [7.194, 3.227, 10.985], [-2.665, 5.947, 10.926], [1.528, 0.497, 10.867], [-0.429, 4.465, 10.95], [0.063, 7.152, 10.927], [4.33, 1.821, 10.937], [1.358, 2.524, 13.464], [2.615, 5.886, 13.181], [6.864, 0.532, 10.897], [5.089, 4.696, 11.098], [5.574, 3.036, 12.184], [-1.506, 7.178, 12.138], [-1.207, 9.802, 12.361], [-0.104, 0.48, 12.167], [6.232, 5.947, 12.203], [-2.625, 1.754, 12.157], [4.093, 4.926, 13.064], [5.882, -1.215, 10.085], [3.472, 3.637, 10.875], [1.368, 4.064, 9.99], [2.497, 6.666, 14.684], [3.659, 7.221, 12.197], [1.9, 4.112, 14.035], [1.27, 8.427, 12.004], [0.904, 5.695, 12.159], [-2.059, 4.492, 12.149], [-0.071, 3.014, 12.371], [0.955, 1.588, 14.827]], "held_atoms": [0, 1, 2, 3, 4, 5, 6, 7, 8, 9, 10, 11, 12, 13, 14, 15, 16, 17, 18, 19, 20, 21, 22, 23], "kicked_atoms": [72], "direction_of_the_kick": [0, 0, 1], "moves_of_over_0.2_Å_by_the_end_of_the_trial_at_10.86_eV": {"W 56": [0.11, 0.18, 0.26], "O 66": [-0.38, -0.34, 0.23], "O 70": [-0.19, -0.31, 0.14], "O 72": [-0.48, -1.6, 3.67], "O 76": [0.19, 0.09, 0.06], "O 77": [-0.23, -0.16, -0.25]}}, "run_times": ["r²SCAN relaxation in VASP (78 atoms): 1,672 s on 32 vCPUs (AMD EPYC).", "single point in VASP (r²SCAN), 9 runs (77 to 78 atoms): 856 to 1,801 s each on 32 vCPUs (AMD EPYC, Intel Xeon).", "single points of a free atom or molecule in VASP, in several spin states (r²SCAN), 2 runs (1 atoms): 37 to 46 s each on 16 vCPUs (AMD EPYC).", "a leg of a r²SCAN trajectory in VASP, 15 runs (78 atoms): 3,671 to 13,119 s each on 32 vCPUs (AMD EPYC, Intel Xeon).", "single points in VASP (r²SCAN, r²SCAN+rVV10, PBEsol, RPBE), 2 runs (77 to 78 atoms): 647 to 700 s each on 32 vCPUs (AMD EPYC, Intel Xeon).", "single points of a free atom or molecule in VASP, in several spin states (r²SCAN, r²SCAN+rVV10, PBEsol, RPBE) (1 atoms): 45 s on 16 vCPUs (AMD EPYC).", "r²SCAN single point in VASP, with Bader's charges by critic2 (78 atoms): 501 s on 32 vCPUs (AMD EPYC)."]}